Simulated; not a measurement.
{"formula": "Al2GeO5", "space_group": "Pnnm", "property": "point defect", "of": {"defect": "Ge vacancy"}, "method": {"name": "r²SCAN supercell at one k-point, searched from several starting structures in PBEsol, corrected for its size, and set against HSE06's band edges", "program": "VASP 6.6.1, with our DFT code for the band edges and the permittivity, and pydefect 0.10.1 for the correction", "known_error": "This sort of defect wasn't checked systematically, but donors' levels deeper than 0.1 eV were 0.4 eV from measured ones on average, and anion vacancies' 0.6 eV; formation energies were 0.5 eV off for Schottky and Frenkel pairs, nearly all in halides, and a like calculation of neutral oxygen vacancies was 0.8 eV off."}, "notes": ["Charges from +2 to −4 were calculated, in a supercell of 64 atoms whose images lie 9.7 Å apart. There, at one mean-value k-point, away from Γ, VASP relaxed 57 defect structures with PBEsol, and then, with r²SCAN, the best at each charge that the defect held. A relaxation stops, often at its first step in the second functional, once it is predicted to gain under 4 meV more in the first or 8 meV in the second, and that gain is counted. One that runs out of steps may have up to 50 meV left. The size correction (after Kumagai and Oba) uses a static permittivity of 5.9 to 8.4 by axis.", "At a charge of −2 or above, the vacancy's holes can bond the anions around it in many ways. So further starting structures brought those anions together, or moved one towards the empty site. The most promising new structures, if any, were also relaxed in r²SCAN, and count where it finds them clearly lower. A still lower one isn't ruled out.", "Each charge's spin was chosen at a k-point that splits degenerate levels, and in PBEsol unless another came close there, so a higher one may be the true one. Only the nearest neighbours are listed, so longer bonds may be left out.", "The remaining notes are on the crystal's structure and ground state.", "The gap in r²SCAN is typically 20 to 30% too narrow, by our tests."], "caution": "Some of these results are doubtful; see the notes after them.", "structure": {"cell": {"a": 7.933, "b": 8.049, "c": 5.664}, "sites": [["Al", "4e", 0, 0, 0.2431], ["Al", "4g", 0.1287, 0.3621, 0], ["Ge", "4g", 0.2461, 0.7531, 0], ["O", "4g", 0.0717, 0.1387, 0], ["O", "4g", 0.0973, 0.5969, 0], ["O", "4g", 0.4328, 0.6359, 0], ["O", "8h", 0.2281, 0.8775, 0.2511]], "relaxed_in": "r²SCAN", "starting_structure": "a calculated one from the Alexandria database"}, "values": {"stable_charges": null, "transition_levels": null, "formation_energy_with_fermi_level_at_valence_band_top_eV": null, "formation_energy_with_fermi_level_in_mid_gap_eV": null}, "ground_state": {"method": "r²SCAN", "program": "our DFT code", "energy_above_hull_meV_per_atom": 22, "magnetic_order": "none"}, "notes_on_the_results": {"notes": ["The band edges are HSE06's, by our DFT code, 5.7 eV apart. Aligned by the mean electrostatic potential, HSE06's valence-band top lies 0.89 eV below r²SCAN's, and its conduction-band bottom 0.28 eV above r²SCAN's, whose gap is 4.54 eV with the supercell's settings. Unless it is said below, a deep level stays put while those edges move, so its depth changes by that edge's shift.", "The defect's levels aren't settled, since the perfect crystal itself gains by the distortion that the defect sets off.", "What follows is what came out all the same, and none of it is settled. Started from the distortion around one of the defect's states, the perfect supercell falls by 0.16 eV in PBEsol, and each state's energy may hold a gain of that kind. As the Fermi level rises through the gap, the defect's charge goes from +2 to +1, then 0, then −1, then −2, then −3, then −4. (+2/+1) lies 1.26 eV above the valence-band top and 4.44 eV below the conduction-band bottom. (+1/0) lies 2.10 eV above the valence-band top and 3.60 eV below the conduction-band bottom. (0/−1) lies 3.13 eV above the valence-band top and 2.57 eV below the conduction-band bottom. (−1/−2) lies 3.45 eV above the valence-band top and 2.25 eV below the conduction-band bottom. (−2/−3) lies 4.02 eV above the valence-band top and 1.68 eV below the conduction-band bottom. (−3/−4) lies 4.41 eV above the valence-band top and 1.29 eV below the conduction-band bottom.", "At a charge of −4, one O atom nearby moves 1.1 Å away from the site, and then has 2 Al at 1.75 Å, while one other O atom moves 0.8 Å. At a charge of −3, with one unpaired electron and 75% of the atoms' spin on two O, its 4 nearest O (at first 1.72 to 1.76 Å away) move by 0.1 to 0.4 Å outwards. At a charge of −2, its 4 nearest O (at first 1.72 to 1.76 Å away) move by up to 0.7 Å outwards and 0.4 Å inwards, and two O have formed a bond of 1.49 Å. At a charge of −1, with one unpaired electron and 85% of the atoms' spin on two O, one O atom nearby moves 1.0 Å towards the site, and then has 1 O at 1.44 Å, while 3 other O atoms move 0.6 to 0.8 Å. At a charge of 0, with two unpaired electrons and 86% of the atoms' spin on three O, one O atom nearby moves 1.5 Å, into the empty site, and then has 1 O at 1.38 Å.", "Formation energy, not settled: 6.25 eV with the Fermi level in mid-gap (2.89 eV at the valence-band top and −1.54 eV at the conduction-band bottom), under the conditions of growth that favour the defect most, with a chemical potential, counted from the element at 0 K, of −3.25 eV for Ge, in equilibrium with O₂ gas at 1000 K and 1 bar and solid GeO₂ from the Materials Project. Under the conditions that favour it least, it costs 3.25 eV more. Where the energy is below zero, the defect would form until it had moved the Fermi level. These energies put the crystal 10 meV per atom above its competing phases of other formulas, which is within the functional's error, so it is taken as level with them, which narrows the chemical potentials' range or fixes them.", "At a charge of −1 the defect can capture a hole from the valence-band top, which frees 3.13 eV. Its luminescence isn't settled, since its levels aren't, so these numbers are only for information. The atoms then move, by 7.9 amu^½ Å in mass-weighted distance, and give 1.91 eV to phonons, so the emission peaks at 1.23 eV. Of that relaxation, 0.42 eV is the correction for the cell's size, mostly for the ions' polarisation beyond it. The motion and its forces are only those within the cell. By the forces that set off that motion, the phonons' mean energy is 35 meV, and so the Huang–Rhys factor is 54. That makes the band 0.61 eV wide at half its height in the cold, and 0.79 eV at 300 K. The two states' parabolas cross 0.20 eV up, which is the classical barrier to capture without light. Any error in HSE06's gap passes into these energies.", "The remaining notes are on the crystal's structure and ground state.", "The crystal lies 22 meV per atom above another structure of this formula, one built by analogy with a form of Al₂SiO₅, in space group P-1."]}, "run_times": {"this_property": ["Our DFT code, r²SCAN single point (32 atoms, 24 k-points): 12 s on 4 vCPUs (AMD EPYC).", "Our DFT code, HSE06 single point (32 atoms, 16 k-points): 57 s on 16 vCPUs (AMD EPYC).", "Our DFT code, r²SCAN single point with band energies (32 atoms, 54 k-points, bands at 4 k-points): 18 s on 4 vCPUs (AMD EPYC).", "Our DFT code, r²SCAN DFPT Γ-point phonons, permittivity and Born charges with their ground state (32 atoms, 24 k-points, further k-points of its own for the field's response): 73 s on 16 vCPUs (AMD EPYC).", "pydefect, finite-size charge corrections, 50 runs: 1 to 4 s each on 4 vCPUs, summing to 2.0 min.", "Its runs, timed or not, include those on the perfect crystal, and any on an element, but not those behind its hull of competing phases."]}}